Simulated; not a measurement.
{"formula": "YbIr6Si4", "space_group": "P-6m2", "property": "relaxed structure and formation energy", "method": {"name": "r²SCAN", "program": "our DFT code", "known_error": "On alloys and other crystals with few anions or none in our tests, it missed measured formation enthalpies by 0.05 eV per atom and volumes by 1.5% on average. Its competing phases and elements may have used any of our builds. Put on one zero, their energies agreed within 0.13 meV per atom in nine of ten, but about one magnetic run in fifty ended in another state."}, "notes": ["A learned potential took the relaxation's first steps, and DFT finished it. No distortion of lower symmetry was looked for, except any that an order of spins or orbitals brings, so the crystal may be unstable against one.", "The values with spin–orbit coupling rest on a further run, with no atom moved and the spins started along c. All the others leave it out. In our tests on six compounds, our DFT code and VASP differed by 0.01 eV per atom on average in the coupling's effect on the formation energy.", "The hull is built from a list of measured and predicted phases of these elements, in the same method. Most of those were relaxed by a learned potential and then loosely by DFT, which in a few left the potential's cell as it was.", "In our tests the cohesive energies of 22 transition metals missed by 0.4 eV per atom on average, and a compound carries its elements' errors in proportion.", "The states at the Fermi level are averaged over about 0.1 eV.", "A label such as Ir1 counts that element's sites, in the structure's order.", "The formation energy is relative to fcc Yb, fcc Ir and diamond Si.", "Our list of phases has no other structure of this formula, so none was compared.", "r²SCAN binds trivalent Yb too weakly, by about 0.6 eV for each Yb atom beyond its usual error, and divalent YbCl₂ by 0.4, in our tests against measurement. It also puts Yb's filled 4f levels too high, which narrows the gap of a compound of divalent Yb or closes it.", "r²SCAN can give a metal moments that are too large, or that the real one lacks, and can choose the wrong order."], "caution": "Some of these results are doubtful; see the notes after them.", "structure": {"cell": {"a": 6.997, "c": 3.792}, "sites": [["Yb", "1a", 0, 0, 0], ["Ir", "3j", 0.5332, 0.4668, 0], ["Ir", "3k", 0.1983, 0.8017, 0.5], ["Si", "1c", "1/3", "2/3", 0], ["Si", "3k", 0.8045, 0.1955, 0.5]], "relaxed_in": "r²SCAN", "before_relaxation": {"source": "a guess, made by putting other elements into another crystal's structure, and relaxing or resizing it with learned potentials", "space_group": "P-6m2", "cell": {"a": 7.01, "c": 3.787}, "sites": [["Yb", "1a", 0, 0, 0], ["Ir", "3j", 0.5338, 0.4662, 0], ["Ir", "3k", 0.1982, 0.8018, 0.5], ["Si", "1c", "1/3", "2/3", 0], ["Si", "3k", 0.8052, 0.1948, 0.5]]}}, "values": {"formation_energy_eV_per_atom": -0.864, "energy_above_hull_meV_per_atom": 0, "cohesive_energy_eV_per_atom": 6.63, "band_gap_eV": 0.0, "states_at_fermi_level_per_eV_per_atom": 0.67, "unenhanced_sommerfeld_coefficient_mJ_per_K2_per_mol_of_atoms": 1.59, "density_g_per_cm3": 14.86, "volume_Å3_per_atom": 14.62, "magnetic_order": "antiferromagnetic", "kind_of_order_is_decided_in_this_method": true, "net_moment_μB_per_formula_unit": 0.0, "formation_energy_with_spin_orbit_eV_per_atom": -0.844, "band_gap_with_spin_orbit_eV": 0.0, "states_at_fermi_level_with_spin_orbit_per_eV_per_atom": 0.87, "dimensions_of_bonding": 3, "is_polar": false, "nearest_neighbours_Å": {"Ir–Si": 2.39, "Yb–Si": 3.03}, "neighbours": {"Yb": "6 Si at 3.03 Å and 6 Ir at 3.06 Å", "Ir1": "5 Si (1 at 2.42 and 4 at 2.51 Å) and 6 Ir (2 at 2.80 and 4 at 2.86 Å)", "Ir2": "4 Si (2 at 2.39 and 2 at 2.51 Å), 6 Ir (2 at 2.84 and 4 at 2.86 Å) and 2 Yb at 3.06 Å", "Si1": "9 Ir (3 at 2.42 and 6 at 2.51 Å) [tricapped trigonal prism]", "Si2": "6 Ir (2 at 2.39 and 4 at 2.51 Å), 2 Si at 2.89 Å and 2 Yb at 3.03 Å"}, "shortest_distances_of_other_pairs_Å": {"Yb–Yb": 3.79}, "lowest_mixture_of_other_formulas": [{"formula": "YbIr3Si2", "space_group": "Imma", "share_of_atoms": 0.545, "formation_energy_eV_per_atom": -0.955, "structure_is_by_analogy": true}, {"formula": "Ir3Si2", "space_group": "P-3m1", "share_of_atoms": 0.455, "formation_energy_eV_per_atom": -0.68, "structure_is_by_analogy": true}], "energy_above_that_mixture_meV_per_atom": -34}, "notes_on_the_results": {"notes": ["The relaxed crystal is itself among the listed phases, one built by analogy with a form of TbIr₆Si₄.", "Spin–orbit coupling's change in the states at the Fermi level is so large that it may come from a sharp peak in the density of states, and is then unreliable.", "Spin–orbit coupling takes its largest spin moment from 0.41 to 0.28 μB."]}, "run_times": {"relaxation_and_ground_state": ["The learned potential PET-MAD, first guess at the structure, which DFT may not use (11 atoms): 13 s on 4 vCPUs (AMD EPYC).", "Our DFT code, r²SCAN single point, 6 runs (11 atoms, spin-polarised): from 55 s (225 k-points, light settings) to 3.0 min (360 k-points, light settings) on 4 vCPUs, summing to 11 min.", "Our DFT code, r²SCAN single point (22 atoms, 5×5×5 k-mesh, spin-polarised, light settings): 32 s on 16 vCPUs (AMD EPYC).", "Our DFT code, r²SCAN relaxation (11 atoms, 270 k-points, spin-polarised, 7 steps): 2.4 min on 16 vCPUs (AMD EPYC).", "Our DFT code, r²SCAN single point (11 atoms, 225 k-points, light settings): 6 s on 4 vCPUs (AMD EPYC).", "Our DFT code, r²SCAN single point, 3 runs (22 atoms, spin-polarised): from 17 s (162 k-points, light settings) to 42 s (180 k-points, light settings) on 16 vCPUs, summing to 88 s.", "Our DFT code, r²SCAN single point with band energies (22 atoms, 270 k-points, bands at 144 k-points, spin-polarised): 2.0 min on 16 vCPUs (Intel Xeon).", "Our DFT code, r²SCAN single point with density of states (22 atoms, 64 k-points, 512-point k-mesh for the density of states, spin-polarised): 33 s on 16 vCPUs (AMD EPYC).", "Our DFT code, r²SCAN+SOC single point with density of states (22 atoms, 64 k-points, 512-point k-mesh for the density of states): 73 s on 16 vCPUs (AMD EPYC).", "Together these used 2.9 vCPU-hours."]}}